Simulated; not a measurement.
{"formula": "NiIr2", "space_group": "P-3m1", "property": "optical response and colour of a metal", "method": {"name": "r²SCAN", "program": "dft", "known_error": "In our tests on 21 metals, its reflectance near 633 nm missed the measured one by 4 percentage points in the median, but by 19 to 28 in copper, TiN and AuAl₂, and in an earlier test by 38 in VN."}, "notes": ["The spectrum is that of independent particles, without local fields or spin–orbit coupling. The free electrons' damping isn't calculated, but taken as 0.1 eV. The transitions between bands are smeared by 0.1 eV, and their lifetimes, which would smooth peaks and dips, are left out.", "A reflectance is a flat surface's at normal incidence, and the colour is that of its mirror reflection in daylight. They and ε are means over polarisations. The film is free-standing and has that mean ε, and the sunlight is AM1.5G. The sphere is far smaller than the wavelength, and a value for a range is a mean over photon energy.", "These are the figures of the magnetic order that is given, and can change much with that order. The plasma energy and colour can be far off if the moments are false.", "The lowest plasmon is taken as the first energy at which ε₁ rises through zero with an ε₂ under 2, or under 5 if that zero is sharp.", "The remaining notes are on the crystal's structure and ground state.", "r²SCAN can give a metal moments that are too large, or that the real one lacks, and can choose the wrong order."], "caution": "The crystal's structure or ground state is in some doubt; see the notes after the results.", "structure": {"cell": {"a": 2.68, "c": 6.362}, "sites": [["Ni", "1a", 0, 0, 0], ["Ir", "2d", "1/3", "2/3", 0.3243]], "relaxed_in": "r²SCAN", "starting_structure": "a calculated one from the Alexandria database"}, "values": {"unscreened_plasma_energy_of_free_electrons_eV": 6.97, "least_unscreened_plasma_energy_over_polarisations_eV": 5.85, "polarisation_of_plasmon_and_onset": "across c", "lowest_plasmon_eV": null, "interband_onset_eV": null, "reflectance_percent": {"450 nm": 71, "550 nm": 72, "633 nm": 76, "650 nm": 77}, "permittivity_at_633_nm": {"ε1": -23, "ε2": 26}, "interband_ε2": {"0.5 eV": 200, "0.75 eV": 127, "1 eV": 79, "1.25 eV": 47, "1.5 eV": 36, "2 eV": 25, "3 eV": 17, "5 eV": 6.1}, "plasmonic_quality_−ε1/ε2_at_633_nm": 0.9, "colour_CIELAB": {"L*": 88, "a*": 1, "b*": 2, "C*": 2}, "sunlight_absorbed_by_an_opaque_piece_percent": 21, "daylight_through_a_10_nm_film_percent": 14, "width_of_hyperbolic_range_eV": 0.0, "absorption_of_a_small_sphere_in_water_um2_per_um3": {"400 to 700 nm": 9.0, "700 to 1350 nm": 1.7}, "mean_interband_ε2_from_800_to_2500_nm": 89}, "ground_state": {"method": "r²SCAN", "program": "dft", "energy_above_hull_meV_per_atom": 43, "magnetic_order": "antiferromagnetic", "kind_of_order_is_decided_in_this_method": false}, "notes_on_the_results": {"notes": ["The free electrons' plasma energy is 6.97 eV (7.5 across c and 5.9 along c). The plasmon is given for light polarised across c, where the crystal conducts best. That polarisation's ε₁ first rises through zero at 7.69 eV, but with an ε₂ of 3.5 that is too damped to count as a plasmon. With such a loss a zero counts only if its width is under a fifth of its energy, and this one's width is 4.40 eV. That polarisation has no plasmon up to 24 eV.", "For light polarised across c, the ε₂ of the transitions between bands is already over 1 at 0.3 eV, the lowest energy that is looked at, so no onset is given.", "The absorption of a small sphere of it in water has no strong, clear peak between 0.5 and 5 eV, but rises to 83 μm² per μm³ by 5 eV. The sphere's plasmon needs ε₁ near −3.5 and a small ε₂.", "From 7.69 eV to 8 eV, the highest that is looked at, ε₁ is negative for one polarisation and positive for another. But to count as hyperbolic it has to be larger in size than ε₂ in both, and no such range is 0.05 eV wide. Within that stretch it comes nearest at 7.96 eV, where ε is 0.37 + 4.0i across c and −0.66 + 3.9i along c.", "The remaining notes are on the crystal's structure and ground state.", "Another structure of this formula, one from Alexandria in space group Immm, lies 36 meV per atom below the crystal.", "The magnetic order is undecided, since the lowest states are too close to rank with confidence."]}, "run_times": {"this_property": ["r²SCAN single point with independent-particle optics (6 atoms, 3,042 k-points, 56 empty bands, spin-polarised): 11 min on 16 vCPUs (AMD EPYC)."]}}